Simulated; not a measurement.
{"series": "Cu(C2H5)*, on the clean faces of conductors", "what_changes": "the face", "about": "These values are gathered from the members' own records, and the series may have further members that aren't given here. A pair of members is compared in the methods that have both. The methods disagree on it if two put it in opposite orders, each by more than any stated margin, and it's otherwise too close to tell if one is within that margin. Signs are counted likewise. A percentage is null where the mean size is within the margin. Agreement between methods doesn't show that they're right.", "quantities": [{"quantity": "the energy of Cu(solid) + 2 CH4(g) → Cu(C2H5)* + 1.5 H2(g), in eV", "methods_and_checks": ["Plane-wave PAW DFT. rev-vdW-DF2 made the structures and vibrations, from starts that learned potentials proposed, and r²SCAN+rVV10, optB88-vdW and RPBE are single points on those structures. optB88-vdW is close kin to rev-vdW-DF2, so their agreement shows little, and RPBE has no dispersion, so it binds large fragments too weakly. A star marks what is adsorbed. Each fragment is alone in its cell on a clean face, where a film that grows is crowded and rough. Energies are electronic, with no zero-point energy unless they say so. Against 9 binding energies of H, O and small molecules on Ru, Rh and Ir, derived from measurements, the mean absolute error was 0.33 eV (29% of the mean size) in rev-vdW-DF2, 0.49 (43%) in r²SCAN+rVV10, 0.33 (29%) in optB88-vdW and 0.29 (25%) in RPBE. In rev-vdW-DF2, all of them were too strong. RPBE's error is mostly that of NH₃ and two alkanes, which it binds too weakly or not at all. In rev-vdW-DF2, 7 differences between them of over 0.2 eV (0.61 on average) were 25% off, and 100% had the right sign. So rev-vdW-DF2 missed our pass mark (0.2 eV and 25%, with differences under 50% off and 85% right in sign). Trends between faces are barely tested. No measured case had a halogen, a precursor or a large ligand, or was on Mo or a compound. In all 26 whole reactions that were checked against tabulated enthalpies (of metal halides, carbonyls and RuO₄), all four methods put the way from the gaseous precursor to the film too far uphill, by a mean 1.6 to 1.9 eV a molecule (47% to 57% of the mean size). Their spread doesn't show this error, and how it's shared among the steps is unknown."], "members": [{"member": "Cu(111)", "rev-vdW-DF2": 2.1, "r²SCAN+rVV10": 2.27, "optB88-vdW": 2.01, "RPBE": 2.45}, {"member": "η₂-CuAl(001)", "rev-vdW-DF2": 1.14, "r²SCAN+rVV10": 1.32, "optB88-vdW": 1.08, "RPBE": 1.67}, {"member": "θ-CuAl₂(001)", "rev-vdW-DF2": 1.4, "r²SCAN+rVV10": 1.63, "optB88-vdW": 1.36, "RPBE": 1.7}, {"member": "θ-CuAl₂(101)", "rev-vdW-DF2": 1.21, "r²SCAN+rVV10": 1.16, "optB88-vdW": 1.21, "RPBE": 1.72}], "agreement": {"margin": 0.05, "all methods but RPBE": {"on_each_member's_sign": {"agree": 4, "disagree": 0}, "on_each_pair's_order": {"agree": 5, "disagree": 1}}, "all methods": {"on_each_member's_sign": {"agree": 4, "disagree": 0}, "on_each_pair's_order": {"agree": 3, "disagree": 1, "too_close_to_tell": 2}}, "r²SCAN+rVV10 against rev-vdW-DF2": {"on_each_member's_sign": {"agree": 4, "disagree": 0}, "on_each_pair's_order": {"agree": 5, "disagree": 1}, "mean_difference": 0.133, "mean_absolute_difference_as_percent_of_the_mean_size": 10.8, "mean_absolute_difference_in_changes_between_members_as_percent_of_their_mean_size": 27.7}, "optB88-vdW against rev-vdW-DF2": {"on_each_member's_sign": {"agree": 4, "disagree": 0}, "on_each_pair's_order": {"agree": 6, "disagree": 0}, "mean_difference": -0.0475, "mean_absolute_difference_as_percent_of_the_mean_size": 3.2, "mean_absolute_difference_in_changes_between_members_as_percent_of_their_mean_size": 9.4}, "RPBE against rev-vdW-DF2": {"on_each_member's_sign": {"agree": 4, "disagree": 0}, "on_each_pair's_order": {"agree": 3, "disagree": 0, "too_close_to_tell": 3}, "mean_difference": 0.423, "mean_absolute_difference_as_percent_of_the_mean_size": 28.9, "mean_absolute_difference_in_changes_between_members_as_percent_of_their_mean_size": 27.7}}}]}